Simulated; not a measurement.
{"material": "amorphous SiO₂/largely crystalline HfO₂ with an oxide layer of 75% Na and 25% Sn", "family": "dipole layers between amorphous silica and largely crystalline hafnia", "design": {"dopant": "Sn", "codopant": "Na", "share": 75}, "added_cations_1e14_per_cm2": {"Na": 5.44, "Sn": 1.81}, "method": "Learned potentials made this structure. NEP89 quenched the two films, and PET-MAD relaxed them, and then, with every mass set to 25 u, melted the middle of the stack at 5000 K, held it at 3200 K for 4.5 ps, cooled it to 1400 K in 9 ps and then to 100 K, and relaxed it. r²SCAN at 500 eV (PAW, Γ point, dipole correction) then relaxed it for up to 12 steps, towards 0.12 eV/Å. Atoms tagged 0 stayed where the potentials put them, and those tagged 2 moved as one body. The undoped stacks' and crystalline oxides' values were calculated beforehand in the DFT code, with the same PAW files. A threshold shift is the vacuum step of a blank, which is the same stack with a layer of HfO₂, less this stack's.", "check_against_measurements": "This method missed its check: for six elements, differences between mean shifts were 0.32 V off, where 0.25 was allowed and predicting no change gives 0.44. That supports a large change's direction, and not its size. The other quantities are unchecked. No measured shift was compared for Na. No measured shift was compared for Sn.", "limits": "There is no silicon channel, gate metal or fixed charge, and the layer was put at the interface by hand. The potentials have no explicit long-range electrostatics. PET-MAD's energies favour large dipoles more than r²SCAN's do, so it probably exaggerates differences between layers. The slab's free faces can set its gap. The melt's height is fixed by an assumed volume for each oxide, which the added thickness mostly repeats.", "note": "This is one small glass. Its step scatters from glass to glass by 0.6 to 1.2 V, depending on the layer, so only the mean of many is a prediction. A state's shares are as the DFT code divides it among the atoms, and another division would give other shares.", "zero_of_the_shifts": "The blank only adds HfO₂ to HfO₂, which should shift nothing, yet its vacuum step lies 0.26 ± 0.05 V from that of the stack with no layer, for an unknown cause. So the zero of these shifts is unsure by about that much, and those from the blank were mostly more negative than the measured ones.", "threshold_shift_of_all_cells_V": {"mean": -1.238, "standard_error": 0.077, "cells": 121, "mean_from_the_stack_with_no_layer": -0.966}, "r2SCAN": {"vacuum_step_hafnia_less_silica_eV": 0.069, "slab_gap_eV": 3.475, "highest_filled_state_shares": {"Si": 0.01, "O": 0.93, "Hf": 0.0, "Na": 0.03, "Sn": 0.02}, "lowest_empty_state_shares": {"Si": 0.11, "O": 0.63, "Hf": 0.04, "Na": 0.08, "Sn": 0.15}, "threshold_shift_V": -2.211, "largest_force_left_eV_per_angstrom": 1.771, "dopants": {"Na": {"effective_coordination_number": 4.36, "oxygen_bond_angstrom": 2.376, "share_of_its_oxygens_on_Si": 0.47, "share_of_its_oxygens_on_Hf": 0.63}, "Sn": {"effective_coordination_number": 4.64, "oxygen_bond_angstrom": 2.012, "share_of_its_oxygens_on_Si": 0.5, "share_of_its_oxygens_on_Hf": 0.5}}, "Si_O_Si_bridges": 43, "oxygens_on_one_Si": 12, "O_O_bonds": 0}, "structure_from_the_learned_potentials": {"cell_angstrom": [10.5, 10.5, 28.0], "elements": "Si Si O O O Si O Si Si O O Si O O Si O O O O O O Si O O Si Si Si Si O O O Si O O O O Si O Si O O O O O Si O O O Si O O Si O Si O O Si O O O Si O Si O O O O O Si O Si O Hf O Hf O O O O O O O O O Hf Hf Hf Hf O O O O O O O Hf Hf Hf O O O O O Hf Hf O O O O Hf O Hf O O O Hf O Hf Hf O Hf O O Hf O O O O Hf Hf Hf O Hf O O O O O Hf O Hf O O O O O Na Na O O O Sn O Na Na Na O Sn Na", "tags": "110100111011100001001011010000100110001000000011011111000101111100111011111111111121212121222112112221222221222212122122121212212121112121111222111111111111111", "positions_angstrom": [[9.166, 5.989, 11.711], [5.776, 7.562, 9.422], [6.332, 1.3, 5.09], [2.353, 2.149, 14.131], [5.314, 8.679, 8.297], [4.929, 1.329, 5.943], [4.516, 2.007, 11.489], [7.676, 4.0, 10.387], [2.127, 9.083, 12.643], [9.841, 3.925, 6.817], [7.06, 2.596, 10.903], [9.831, 0.265, 12.267], [1.336, 3.508, 11.41], [1.359, 10.039, 5.336], [8.41, 9.022, 7.284], [3.289, 8.158, 5.516], [5.456, 6.79, 6.313], [2.084, 7.921, 11.425], [3.045, 9.826, 7.529], [9.927, 9.384, 6.855], [4.509, 6.675, 9.893], [8.284, 3.799, 7.278], [2.198, 1.336, 10.231], [0.664, 9.829, 12.644], [10.483, 0.13, 5.981], [6.383, 5.406, 12.393], [7.74, 1.018, 5.864], [6.879, 6.454, 7.007], [4.402, 2.863, 6.023], [0.426, 1.409, 6.851], [10.259, 1.361, 11.095], [3.821, 6.833, 6.296], [3.861, 0.31, 5.253], [9.284, 2.929, 19.109], [9.07, 5.579, 18.695], [8.003, 7.577, 6.679], [0.567, 2.962, 7.243], [3.082, 6.84, 7.774], [0.899, 2.351, 10.404], [7.867, 2.301, 6.85], [8.279, 9.181, 8.876], [9.19, 0.723, 5.11], [6.716, 6.516, 8.627], [3.444, 5.372, 5.669], [4.472, 10.071, 8.302], [1.948, 3.514, 6.668], [9.203, 0.844, 13.638], [4.26, 10.421, 9.842], [2.856, 9.693, 5.899], [6.564, 5.144, 10.782], [6.392, 1.354, 13.197], [3.44, 5.815, 9.015], [6.563, 8.338, 10.624], [9.679, 4.167, 18.137], [8.104, 3.951, 8.87], [0.556, 2.949, 8.861], [3.469, 4.04, 6.619], [7.905, 6.016, 12.81], [7.447, 10.14, 6.646], [5.295, 6.454, 12.89], [5.975, 2.442, 12.135], [3.232, 10.232, 12.173], [1.795, 6.289, 11.587], [0.229, 6.221, 12.025], [3.98, 4.497, 8.124], [5.157, 0.792, 7.477], [2.173, 5.751, 10.037], [8.728, 9.75, 11.49], [3.526, 0.827, 10.996], [7.414, 4.981, 6.582], [8.183, 8.659, 10.436], [8.914, 7.23, 10.644], [4.119, 6.802, 14.49], [2.585, 5.56, 12.819], [5.458, 4.064, 17.084], [3.996, 2.58, 17.013], [9.411, 0.28, 19.13], [0.867, 10.219, 17.131], [9.257, 4.069, 16.592], [6.316, 0.07, 15.397], [4.806, 5.324, 15.604], [9.444, 7.98, 19.238], [2.423, 9.613, 22.902], [9.386, 6.945, 15.412], [2.42, 2.929, 21.376], [7.793, 1.245, 18.654], [5.92, 8.178, 21.382], [5.689, 9.265, 16.762], [4.171, 6.774, 20.896], [6.577, 3.043, 15.814], [9.422, 9.609, 22.907], [7.67, 9.296, 21.089], [2.42, 1.553, 22.849], [1.068, 7.553, 17.155], [2.485, 2.577, 19.191], [4.173, 0.264, 22.474], [2.408, 9.093, 17.619], [7.614, 7.058, 18.723], [2.421, 6.803, 22.852], [0.671, 9.296, 21.086], [0.674, 6.776, 20.895], [5.981, 3.904, 12.901], [0.671, 4.046, 21.084], [5.921, 2.93, 21.376], [7.672, 0.262, 22.475], [2.418, 4.361, 22.903], [7.669, 6.776, 20.896], [5.878, 2.7, 18.987], [4.17, 1.525, 20.892], [7.671, 5.513, 22.475], [0.673, 1.524, 20.891], [9.421, 2.929, 21.376], [3.636, 4.956, 18.11], [5.922, 4.358, 22.906], [5.405, 8.156, 14.964], [4.17, 5.513, 22.477], [7.672, 1.525, 20.892], [7.565, 1.517, 15.023], [0.672, 5.512, 22.474], [9.421, 6.8, 22.849], [0.734, 1.023, 18.715], [4.171, 4.047, 21.088], [1.728, 4.72, 15.546], [9.421, 8.179, 21.38], [6.077, 0.145, 18.392], [4.174, 9.299, 21.085], [9.421, 1.549, 22.845], [6.188, 5.646, 18.187], [2.422, 8.179, 21.379], [4.226, 1.272, 18.653], [0.672, 0.264, 22.472], [4.092, 7.828, 17.175], [4.332, 6.664, 18.782], [2.514, 10.477, 19.125], [5.92, 9.607, 22.91], [10.222, 4.133, 13.774], [9.422, 4.359, 22.903], [2.438, 7.689, 19.271], [2.253, 3.643, 17.307], [8.413, 1.152, 16.766], [0.489, 6.75, 18.798], [5.922, 1.547, 22.844], [7.672, 4.047, 21.086], [5.918, 6.798, 22.851], [2.673, 8.314, 13.937], [3.915, 10.403, 16.995], [0.558, 1.146, 15.296], [1.749, 8.55, 9.139], [0.791, 2.334, 17.209], [9.05, 4.506, 11.076], [5.87, 7.961, 19.323], [1.641, 3.76, 13.416], [7.378, 8.194, 17.121], [5.89, 9.591, 13.244], [4.211, 1.372, 15.059], [9.599, 8.87, 16.66], [0.752, 4.751, 18.286], [10.284, 5.298, 15.36], [7.256, 6.794, 15.156]]}, "structure_after_r2SCAN": {"cell_angstrom": [10.5, 10.5, 28.0], "elements": "Si Si O O O Si O Si Si O O Si O O Si O O O O O O Si O O Si Si Si Si O O O Si O O O O Si O Si O O O O O Si O O O Si O O Si O Si O O Si O O O Si O Si O O O O O Si O Si O Hf O Hf O O O O O O O O O Hf Hf Hf Hf O O O O O O O Hf Hf Hf O O O O O Hf Hf O O O O Hf O Hf O O O Hf O Hf Hf O Hf O O Hf O O O O Hf Hf Hf O Hf O O O O O Hf O Hf O O O O O Na Na O O O Sn O Na Na Na O Sn Na", "tags": "110100111011100001001011010000100110001000000011011111000101111100111011111111111121212121222112112221222221222212122122121212212121112121111222111111111111111", "positions_angstrom": [[9.27, 5.892, 11.936], [5.764, 7.555, 9.421], [6.332, 1.3, 5.09], [1.996, 2.688, 14.417], [5.314, 8.679, 8.297], [4.929, 1.329, 5.943], [4.394, 2.164, 11.236], [7.696, 4.021, 10.389], [2.067, 9.2, 12.498], [9.841, 3.925, 6.817], [7.05, 2.586, 10.789], [9.739, 0.281, 12.04], [1.251, 3.409, 11.423], [1.359, 10.039, 5.336], [8.41, 9.022, 7.284], [3.289, 8.158, 5.516], [5.456, 6.79, 6.313], [2.236, 8.125, 11.208], [3.045, 9.826, 7.529], [9.927, 9.384, 6.855], [4.508, 6.67, 9.878], [8.284, 3.799, 7.278], [2.115, 1.308, 10.139], [0.62, 9.946, 12.4], [10.483, 0.13, 5.981], [6.259, 5.365, 12.288], [7.74, 1.018, 5.864], [6.879, 6.454, 7.007], [4.402, 2.863, 6.023], [0.426, 1.409, 6.851], [10.118, 1.352, 10.855], [3.821, 6.833, 6.296], [3.861, 0.31, 5.253], [9.003, 3.048, 18.417], [8.994, 5.558, 18.002], [8.003, 7.577, 6.679], [0.567, 2.962, 7.243], [3.082, 6.84, 7.774], [0.833, 2.32, 10.352], [7.867, 2.301, 6.85], [8.279, 9.181, 8.876], [9.19, 0.723, 5.11], [6.716, 6.516, 8.627], [3.444, 5.372, 5.669], [4.472, 10.071, 8.302], [1.948, 3.514, 6.668], [9.102, 0.971, 13.337], [4.224, 10.42, 9.833], [2.856, 9.693, 5.899], [6.514, 5.103, 10.69], [6.16, 1.244, 12.884], [3.473, 5.818, 8.984], [6.499, 8.385, 10.601], [9.733, 4.125, 17.354], [8.104, 3.951, 8.87], [0.556, 2.949, 8.861], [3.469, 4.04, 6.619], [7.755, 5.834, 12.788], [7.447, 10.14, 6.646], [5.167, 6.442, 12.654], [5.87, 2.455, 11.915], [3.183, 10.414, 12.19], [1.862, 6.51, 11.347], [0.314, 6.5, 11.568], [3.98, 4.497, 8.124], [5.157, 0.792, 7.477], [2.161, 5.775, 9.894], [8.646, 9.741, 11.399], [3.462, 0.89, 10.909], [7.414, 4.981, 6.582], [8.148, 8.558, 10.434], [8.719, 7.122, 10.795], [3.955, 6.785, 14.31], [2.612, 5.714, 12.546], [5.349, 3.989, 16.667], [3.88, 2.523, 16.408], [9.264, 0.387, 18.563], [0.748, 10.38, 16.455], [9.412, 4.572, 15.823], [6.235, 0.009, 15.06], [4.742, 5.21, 15.166], [9.25, 7.997, 18.608], [2.221, 9.675, 22.228], [9.347, 7.526, 14.173], [2.219, 2.991, 20.702], [7.669, 1.358, 18.004], [5.718, 8.24, 20.708], [5.607, 9.167, 16.374], [3.969, 6.837, 20.222], [6.705, 2.944, 15.684], [9.22, 9.671, 22.232], [7.468, 9.359, 20.415], [2.218, 1.615, 22.174], [0.693, 7.548, 16.422], [2.27, 2.535, 18.438], [3.971, 0.326, 21.799], [2.212, 9.139, 16.928], [7.49, 6.958, 18.127], [2.219, 6.865, 22.177], [0.469, 9.358, 20.412], [0.472, 6.838, 20.221], [5.82, 3.85, 12.76], [0.469, 4.108, 20.409], [5.719, 2.992, 20.702], [7.47, 0.324, 21.8], [2.217, 4.424, 22.229], [7.468, 6.839, 20.221], [5.642, 2.746, 18.462], [3.968, 1.588, 20.218], [7.47, 5.575, 21.801], [0.472, 1.587, 20.216], [9.219, 2.991, 20.702], [3.48, 4.888, 17.49], [5.72, 4.42, 22.231], [5.307, 8.15, 14.591], [3.969, 5.575, 21.803], [7.47, 1.587, 20.218], [7.423, 1.455, 14.628], [0.47, 5.574, 21.8], [9.22, 6.862, 22.175], [0.54, 1.113, 18.064], [3.97, 4.109, 20.414], [1.748, 5.32, 15.012], [9.219, 8.241, 20.706], [5.942, 0.234, 17.853], [3.972, 9.361, 20.411], [9.219, 1.611, 22.171], [5.978, 5.622, 17.72], [2.22, 8.241, 20.705], [4.041, 1.247, 18.064], [0.47, 0.326, 21.798], [3.778, 7.671, 16.448], [4.126, 6.631, 18.134], [2.284, 10.468, 18.492], [5.719, 9.669, 22.236], [10.106, 4.863, 13.312], [9.22, 4.422, 22.229], [2.216, 7.719, 18.551], [2.144, 3.674, 16.541], [8.474, 0.978, 16.188], [0.28, 6.739, 18.195], [5.72, 1.609, 22.169], [7.47, 4.109, 20.412], [5.716, 6.86, 22.177], [2.446, 8.396, 13.821], [3.796, 10.307, 16.458], [0.181, 1.291, 14.866], [1.597, 8.552, 8.987], [0.389, 2.66, 16.664], [9.067, 4.485, 11.078], [5.639, 8.026, 18.548], [1.447, 4.117, 13.198], [7.346, 8.121, 16.548], [5.958, 9.418, 12.846], [3.942, 1.185, 14.484], [9.341, 9.137, 15.953], [0.749, 4.83, 17.69], [10.373, 6.115, 14.962], [7.275, 6.945, 14.644]]}, "run_times": ["melt and quench of 2 cells with the learned potential PET-MAD, 64 runs (159 atoms): 3,221 to 5,228 s each on 4 vCPUs (AMD EPYC, Intel Xeon).", "r²SCAN relaxation, 124 runs (159 atoms): 97 to 925 s each on 16 vCPUs (AMD EPYC, Intel Xeon).", "HSE06 single point, 4 runs (159 atoms): 355 to 766 s each on 16 vCPUs (AMD EPYC, Intel Xeon)."]}